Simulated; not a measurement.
{"formula": "BaPtGe", "space_group": "P2_13", "property": "phonon spectrum", "method": {"name": "harmonic phonons by finite displacements in r²SCAN", "program": "The DFT code for the forces and phonopy 4.13 for the interpolation, with our own scripts for the force constants and sums", "known_error": "In our tests on crystals that r²SCAN makes metals without moments, the entropy at 298 K was typically 2% from the measured one and at worst 13% too low (13 crystals), the highest optical frequency at Γ, without any longitudinal shift, typically 4% and at worst 14% (14), and the zone's boundary wasn't tested."}, "notes": ["The force constants are from frozen waves at 4 distinct wavevectors, on a superlattice that is at least 13 Å across.", "The electrons are smeared by 0.15 eV, which weakens any anomaly that comes from the Fermi surface.", "The sums over the modes are given whether or not the crystal survives to each temperature, and leave out anharmonicity, thermal expansion and the electrons' part.", "The k-points can move a metal's low modes far: in our tests a denser mesh raised one by half in one metal, and made a large imaginary one real in another.", "An instability that the Fermi surface causes between the calculated wavevectors could be missed, as could a weak one to a uniform strain.", "The Debye temperature is that of a Debye spectrum with the same mean frequency, and can lie far from the usual one, which rests on the sound waves.", "The dispersion's lines are in the reciprocal axes of the conventional cell, and run from Γ up to the wave that doubles the primitive cell. A point with * is interpolated, which is least sure for the lowest branches, and can make a real mode imaginary.", "The values leave out spin–orbit coupling."], "values": {"has_imaginary_modes": false, "highest_frequency_cm-1": 232, "optical_frequencies_at_gamma_cm-1": [52, 52, 68, 73, 73, 73, 81, 81, 81, 85, 85, 85, 91, 91, 91, 98, 98, 98, 111, 114, 114, 114, 133, 133, 133, 224, 224, 224, 229, 229, 231, 231, 231], "frequencies_at_zone_boundary_cm-1": {"X": [40, 40, 42, 42, 66, 66, 72, 72, 74, 74, 77, 77, 78, 78, 87, 87, 93, 93, 95, 95, 106, 106, 120, 120, 125, 125, 138, 138, 224, 224, 229, 229, 229, 229, 232, 232], "M": [44, 44, 47, 47, 56, 56, 67, 67, 74, 74, 79, 79, 83, 83, 86, 86, 98, 98, 98, 98, 101, 101, 119, 119, 127, 127, 138, 138, 228, 228, 228, 228, 229, 229, 231, 231], "R": [49, 49, 49, 49, 66, 66, 66, 66, 73, 73, 73, 73, 74, 74, 74, 74, 100, 100, 100, 100, 115, 115, 115, 115, 132, 132, 132, 132, 227, 227, 227, 227, 229, 229, 229, 229]}, "dispersion_cm-1": {"(ζ, 0, 0)": {"ζ = 0": [0, 0, 0, 52, 52, 68, 73, 73, 73, 81, 81, 81, 85, 85, 85, 91, 91, 91, 98, 98, 98, 111, 114, 114, 114, 133, 133, 133, 224, 224, 224, 229, 229, 231, 231, 231], "ζ = 1/4*": [22, 23, 40, 49, 54, 68, 69, 71, 75, 76, 78, 80, 82, 83, 87, 88, 92, 94, 95, 102, 102, 106, 115, 118, 120, 129, 135, 137, 223, 224, 227, 228, 230, 230, 231, 232], "ζ = 1/2": [40, 40, 42, 42, 66, 66, 72, 72, 74, 74, 77, 77, 78, 78, 87, 87, 93, 93, 95, 95, 106, 106, 120, 120, 125, 125, 138, 138, 224, 224, 229, 229, 229, 229, 232, 232]}, "(ζ, ζ, 0)": {"ζ = 0": [0, 0, 0, 52, 52, 68, 73, 73, 73, 81, 81, 81, 85, 85, 85, 91, 91, 91, 98, 98, 98, 111, 114, 114, 114, 133, 133, 133, 224, 224, 224, 229, 229, 231, 231, 231], "ζ = 1/4*": [26, 31, 49, 52, 56, 64, 67, 72, 72, 74, 75, 79, 83, 85, 85, 89, 89, 94, 97, 101, 103, 105, 117, 120, 121, 128, 136, 138, 223, 226, 227, 229, 229, 230, 231, 232], "ζ = 1/2": [44, 44, 47, 47, 56, 56, 67, 67, 74, 74, 79, 79, 83, 83, 86, 86, 98, 98, 98, 98, 101, 101, 119, 119, 127, 127, 138, 138, 228, 228, 228, 228, 229, 229, 231, 231]}, "(ζ, ζ, ζ)": {"ζ = 0": [0, 0, 0, 52, 52, 68, 73, 73, 73, 81, 81, 81, 85, 85, 85, 91, 91, 91, 98, 98, 98, 111, 114, 114, 114, 133, 133, 133, 224, 224, 224, 229, 229, 231, 231, 231], "ζ = 1/4*": [32, 34, 49, 52, 61, 63, 67, 68, 73, 75, 76, 78, 79, 83, 83, 89, 89, 94, 100, 103, 103, 106, 117, 121, 122, 128, 136, 138, 224, 227, 227, 229, 229, 230, 231, 231], "ζ = 1/2": [49, 49, 49, 49, 66, 66, 66, 66, 73, 73, 73, 73, 74, 74, 74, 74, 100, 100, 100, 100, 115, 115, 115, 115, 132, 132, 132, 132, 227, 227, 227, 227, 229, 229, 229, 229]}}, "density_of_states": {"bin_width_cm-1": 20, "percent_of_modes": [0, 3, 9, 21, 19, 12, 13, 0, 0, 0, 0, 22]}, "mean_frequency_cm-1": 118, "mean_frequency_by_element_cm-1": {"Ba": 81, "Pt": 99, "Ge": 174}, "debye_temperature_of_the_mean_frequency_K": 226, "widest_gap_cm-1": 84, "branch_groups": [{"branches": 28, "range_cm-1": [0, 139], "kinetic_energy_percent": {"Ba": 43, "Pt": 38, "Ge": 19}}, {"branches": 8, "range_cm-1": [223, 232], "kinetic_energy_percent": {"Ge": 84, "Pt": 15}}], "zero_point_energy_meV_per_atom": 22.0, "vibrational_free_energy_meV_per_atom": {"50 K": 21, "100 K": 14, "200 K": -14, "298 K": -53, "600 K": -217, "1000 K": -495}, "vibrational_entropy_J_per_K_mol_atoms": {"50 K": 7.5, "100 K": 18.6, "200 K": 33.5, "298 K": 43.0, "600 K": 60.1, "1000 K": 72.8}, "isochoric_heat_capacity_J_per_K_mol_atoms": {"50 K": 12.2, "100 K": 19.3, "200 K": 23.2, "298 K": 24.1, "600 K": 24.7, "1000 K": 24.9}, "isochoric_specific_heat_at_298_K_J_per_g_K": 0.179, "mean_on_site_force_constant_N_per_m": {"Ba": 57, "Pt": 144, "Ge": 148}, "rms_displacement_along_one_axis_at_298_K_Å": {"Ba": 0.105, "Pt": 0.094, "Ge": 0.097}, "rms_displacement_along_one_axis_at_0_K_Å": {"Ba": 0.041, "Pt": 0.034, "Ge": 0.042}}, "structure": {"cell": {"a": 6.79}, "sites": [["Ba", "4a", 0.1123, 0.1123, 0.1123], ["Pt", "4a", 0.8411, 0.8411, 0.8411], ["Ge", "4a", 0.4072, 0.4072, 0.4072]], "relaxed_in": "r²SCAN", "starting_structure": "a measured one from the Crystallography Open Database"}, "ground_state": {"method": "r²SCAN", "program": "dft", "energy_above_hull_meV_per_atom": 0, "magnetic_order": "none"}, "notes_on_the_results": {"notes": ["The zone's boundary is listed only where a wave doubles the cell. The softest mode there has 57% of its kinetic energy on Pt, 25% on Ba and 18% on Ge, and moves the atoms mostly across the wavevector."]}, "run_times": {"this_property": ["r²SCAN single point (12 atoms, 432 k-points): 46 s on 4 vCPUs (AMD EPYC).", "r²SCAN single point, 27 runs: from 36 s (12 atoms, 432 k-points) to 3.0 min (24 atoms, 216 k-points) on 16 vCPUs (AMD EPYC), summing to 49 min.", "phonopy, phonon spectrum and thermal properties from given force constants (12 atoms): 2 s on 4 vCPUs (Intel Xeon).", "phonopy, phonon density of states from given force constants (12 atoms): 2 s on 4 vCPUs (Intel Xeon).", "phonopy, phonon dispersion from given force constants (12 atoms): 2 s on 4 vCPUs (Intel Xeon).", "Together these used 13 vCPU-hours."]}}